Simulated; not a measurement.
{"formula": "Sr2ScWO6", "space_group": "P-1", "property": "refractive index and optical absorption", "method": {"name": "r²SCAN+U by independent particles, moved to HSE06's gap, without excitons, local fields, phonons or spin–orbit coupling", "program": "dft", "known_error": "We have no test on magnets, and in our tests on 54 other crystals with direct gaps over 1.2 eV, it missed the refractive index measured below the gap by 3% on average."}, "notes": ["Those differ slightly, which adds to the error of any difference between the runs, and can by itself fail a check.", "In a magnet one shift for all transitions is crude, and those within an ion's own shell, which colour many such crystals, are missing. If p, d or f levels of W form a band edge, spin–orbit coupling mixes them, which can brighten a weak or forbidden transition, though not one that parity forbids, and can shrink the spread between polarisations.", "Spin–orbit coupling, which is left out, may change the gap and this spectrum.", "The onsets share the error of HSE06's gap. In our one test on a magnet of a 4d or 5d metal HSE06's gap was about 2 eV wider than the measured one, and in 44 magnetic insulators of 3d metals it missed by 0.7 eV on average.", "The remaining notes are on the crystal's structure and ground state.", "The crystal's structure is within 0.1 Å of space group C2/m.", "The gap in r²SCAN+U may be too narrow, but a U on Mo or W can also open a gap in a crystal that is really a metal.", "The magnetic orders were compared without spin–orbit coupling, which is strong on W, and can change which is lowest.", "r²SCAN+U can choose the wrong magnetic order, or give one to a crystal that really has none.", "A U can give moments to a compound with one d electron that really has none, as it does the metal SrVO₃, and VO₂, whose ions really pair.", "With a U, an order of the d orbitals can distort a crystal far more than it really does."], "caution": "Some of these results are doubtful; see the notes after them.", "structure": {"cell": {"a": 5.654, "b": 5.661, "c": 5.662, "alpha": 119.35, "beta": 118.98, "gamma": 91.38}, "sites": [["Sr", "2i", 0.2424, 0.7507, 0.4921], ["Sc", "1a", 0, 0, 0], ["W", "1e", 0.5, 0.5, 0], ["O", "2i", 0.2173, 0.7085, 0.9989], ["O", "2i", 0.2219, 0.2203, 0.5089], ["O", "2i", 0.3266, 0.2589, 0.0603]], "relaxed_in": "r²SCAN+U (U = 3 eV on W)", "starting_structure": "a calculated one from the Alexandria database"}, "values": {"refractive_index_at_long_wavelengths": 2.19, "electronic_permittivity": 4.8, "refractive_index_at_589_nm": 2.32, "refractive_index_at_589_nm_by_polarisation": {"at 39° from a": 2.23, "at 40° from c": 2.35, "at 37° from b": 2.37}, "birefringence_at_long_wavelengths": 0.038, "birefringence_at_589_nm": 0.139, "abbe_number": null, "onset_of_direct_absorption_at_1_per_μm_eV": 2.47, "onset_above_band_gap_eV": 1.5, "onset_of_direct_absorption_at_10_per_μm_eV": 2.68, "direct_absorption_at_589_nm_per_μm": 0.35, "efficiency_of_an_ideal_solar_cell_0.5_μm_thick_by_direct_absorption_percent": 9.1}, "ground_state": {"method": "r²SCAN+U", "program": "dft", "energy_above_hull_meV_per_atom": 0, "magnetic_order": "antiferromagnetic"}, "notes_on_the_results": {"notes": ["Every transition is moved down by 0.03 eV, which makes the least direct gap 1.05 eV, as in HSE06. The band gap in HSE06 is 0.97 eV, and without phonons nothing is absorbed between the two.", "The transition across r²SCAN+U's least direct gap is forbidden or nearly so: its Kane energy 2|p|²/m is under 0.01 eV. The first transition at that point whose mean Kane energy is 1 eV or more lies 2.78 eV higher.", "Direct absorption that is under 1 per μm, but can still matter in a thick piece, begins at the least direct gap of 1.05 eV.", "Some polarisation reaches 1 per μm at 2.28 eV, but from 3.05 to 3.57 eV none does, and only at 3.66 eV do they all. The first polarisation lies at 54° from a and the last at 44° from a, 79° apart. In between, the strongest absorption falls back to 0.00 per μm, at 3.21 eV.", "Up to 8 eV, the mean ε₂, smoothed, has peaks of 2.6 at 2.8 eV, 3.9 at 5.7 eV and 5.0 at 6.6 eV.", "Light of 589 nm lies above the direct gap, so the index there is the real part of a complex one, which we haven't tested and which can change fast with the wavelength. The mean index rises by 0.2556 from 656 to 486 nm, for an Abbe number of 5.2, which doesn't count, since the crystal absorbs at or near those wavelengths.", "Sunlight (AM1.5G) offers 49.7 mA/cm² above the band gap of 0.97 eV, of which a film 500 nm thick on a mirror, with no reflection at its front, absorbs 15.2 by direct transitions. With only the radiative loss of a perfect absorber with that gap, a film's efficiency would be 9.1%.", "A weaker band lies below the main absorption, and the onset at 1 per μm may be either's.", "HSE06 can hold up moments and open a false gap in a compound of a 4d or 5d metal that is really a metal, as many ruthenates and molybdates are.", "The remaining notes are on the crystal's structure and ground state.", "The crystal's relaxation began in space group C2/m with 10 atoms in the primitive cell, and didn't keep that symmetry.", "The lowest calculated mixture of competing phases rests on the fitted energy of W, with which that metal's compounds are usually off by 0.1 eV for each of its atoms, and seldom by over 0.3. Alloys and other metal-rich compounds of W are left out in r²SCAN+U, and one of them might lower the mixture.", "The pattern of the opposed spins is in doubt, since the order that was lowest in rougher runs seems to lack a change of structure by which the ground state gained."]}, "run_times": {"this_property": ["HSE06 single point with band energies (20 atoms, 36 k-points, bands at 8 k-points, spin-polarised): 1.8 min on 16 vCPUs (AMD EPYC).", "PBEsol+U single point, 2 runs (20 atoms, 12 k-points, spin-polarised): 14 to 15 s each on 4 vCPUs (AMD EPYC).", "PBEsol+U search for the lowest filling of the orbitals (20 atoms, 12 k-points, spin-polarised, light settings): 48 s on 4 vCPUs (AMD EPYC).", "HSE06 single point with band energies (20 atoms, 36 k-points, bands at 8 k-points, spin-polarised): 5.2 min on 16 vCPUs (AMD EPYC).", "r²SCAN+U single point with independent-particle optics, 2 runs (20 atoms, 192 k-points, spin-polarised): 2.3 min (1 k-point for the optics, 66 empty bands) and 30 min (98 empty bands) on 16 vCPUs (AMD EPYC).", "Together these used 11 vCPU-hours."]}}